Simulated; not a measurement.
{"material": "Zr₂Rh on InGaP₂(001)", "family": "metallic compounds on III–V and II–VI semiconductors", "design": {"semiconductor": "InGaP2", "face": "(001)", "contact": "Zr2Rh"}, "name": "Zr₂Rh on InGaP₂(001)", "semiconductor": "InGaP2", "semiconductor_face": "(001)", "contact": "Zr2Rh", "contact_structure": "relaxed from COD 1524522", "contact_space_group": "I4/mcm", "spin": "none, so any magnetic order is left out", "terminating_element": null, "segregated_element": null, "method": "Periodic cells of alternating semiconductor and contact, each with two interfaces and its own orientation of the contact, which takes the strain. The learned potential PET-MAD chose each cell's endings and arrangement. Our DFT code then relaxed all but the semiconductor's middle in r²SCAN (with that build's own PAW datasets, at 480 eV). That build's own runs of the bulk crystals set its energies and levels against tables of the crystals' lattices, energies of formation and HSE06 band edges. Those tables and the comparison with measurements were made beforehand, with older builds of our DFT code. A barrier joins r²SCAN's Fermi level to the bulk's HSE06 band edges through the electrostatic potential in that middle, with spin–orbit coupling in the valence edge. It and the interface energy are means of the cell's two interfaces. The interface energy is against the bulk semiconductor and the strained contact, whose strain energy is the learned potential's, at the chemical potentials given, which are in the middle of any range that is left free, and against the pure element for any added atoms. That with no reservoir has each cell at the potentials that favour it least, of those that the two crystals allow with the difference between the two mixed elements held as given. A relaxation has settled once its forces are under 0.12 eV/Å and the next step promises under 0.03 eV, or once they are under 0.35 eV/Å and two steps have gained under 0.03 eV.", "check_against_measurements": {"summary": "This method failed its comparison with measurements on such contacts. Against 47 published barriers of cleanly laid contacts on III–V crystals, nearly all pure metals and two on an antimony-covered face, it was 0.30 eV off (root mean square), and 0.19 eV too low on average. The difference between two contacts on one crystal was 0.22 eV off, which is worse than the 0.17 eV of predicting none, though the difference between two semiconductors under one metal did beat that. These compounds, the ordered alloys and interface energies are unchecked. So these values are this method's, and aren't known to be a real contact's.", "properties": {}}, "notes": ["every interface is clean and at 0 K; the search lets the outer 3 to 4 Å of each crystal mix, which for a reactive metal can take up most or all of the contact, as that may be only 11 Å thick", "the search is short and can miss the lowest arrangement, and the barriers have no image lowering or band bending", "the k-mesh is shifted to leave out the zone's centre, so states at a band's very edge aren't sampled; a negative barrier means that the Fermi level lies in the band, and its size is rough", "VASP supplied the band edges' small steps from the k-mesh to the true extrema, and the spin–orbit shift", "the two mixed elements' chemical potentials differ as the energies of formation of InP and GaP do, or as nearly as the contact allows", "InGaP₂ is an ordered crystal, which stands for the alloy with equal parts"], "caution": "Some of these results are doubtful; see the notes after them.", "electron_barrier_eV": 0.79, "hole_barrier_eV": 0.94, "hse06_band_gap_eV": 1.73, "interface_energy_J_per_m2": -0.99, "interface_energy_with_no_reservoir_J_per_m2": -0.51, "values_are": "means over the cells", "cells_without_a_result": 0, "barrier_standard_error_eV": 0.1, "barrier_standard_error_is": "from the 0.14 eV by which such a contact's cells usually scatter", "chemical_potentials_against_the_elements_eV": {"In": -0.35, "Ga": -0.64, "P": -0.35, "Zr": -0.44, "Rh": -0.89}, "cells": [{"contact_face": "(110)", "contact_strains_percent": [6.1, -3.1], "area_angstrom2": 80.1, "formula": "Ga20In20P48Rh18Zr42", "electron_barrier_eV": 0.81, "hole_barrier_eV": 0.92, "interface_energy_J_per_m2": -1.12, "k_mesh": [6, 2, 1], "largest_force_eV_per_angstrom": 0.106, "relaxation_settled": true, "thickest_mixed_layer_angstrom": 3.0, "contact_atoms": 60, "contact_atoms_over_3.6_angstrom_from_the_semiconductors": 26, "structure_from_the_learned_potential": {"lattice_angstrom": [[4.002, 4.002, 0.0], [-12.006, 8.004, 0.0], [-3.188, 3.531, 39.287]], "species": ["Zr", "Zr", "Zr", "Rh", "Rh", "Rh", "Rh", "Rh", "Rh", "Zr", "Zr", "Zr", "P", "P", "P", "Zr", "Zr", "Zr", "P", "Zr", "P", "P", "P", "Zr", "In", "In", "In", "In", "In", "P", "P", "P", "P", "P", "Ga", "Ga", "Ga", "Ga", "Ga", "P", "P", "P", "P", "P", "In", "In", "In", "In", "In", "P", "P", "P", "P", "P", "Ga", "Ga", "Ga", "Ga", "Ga", "P", "P", "P", "P", "P", "In", "In", "In", "In", "In", "P", "P", "P", "P", "P", "Ga", "Ga", "Ga", "Ga", "Ga", "P", "P", "P", "P", "P", "In", "In", "In", "In", "In", "P", "P", "P", "P", "P", "Ga", "Ga", "Zr", "Zr", "Zr", "Ga", "Ga", "P", "P", "Ga", "P", "Zr", "Zr", "Zr", "Zr", "P", "P", "P", "Zr", "Zr", "Zr", "Rh", "Rh", "Rh", "Rh", "Rh", "Rh", "Zr", "Zr", "Zr", "Zr", "Zr", "Zr", "Zr", "Zr", "Zr", "Zr", "Zr", "Zr", "Rh", "Rh", "Rh", "Rh", "Rh", "Rh", "Zr", "Zr", "Zr", "Zr", "Zr", "Zr", "Zr", "Zr", "Zr"], "cartesian_positions_angstrom": [[-8.126, 7.452, -16.098], [-2.556, 6.273, -16.006], [2.432, 4.844, -15.974], [-4.665, 4.245, -15.191], [-0.042, 5.535, -15.155], [-5.496, 6.815, -15.09], [0.57, 2.85, -15.143], [-6.293, 9.412, -15.102], [-10.889, 8.104, -15.14], [-8.909, 10.085, -14.519], [-3.609, 8.792, -14.282], [-2.043, 3.607, -14.098], [-9.225, 6.975, -13.752], [-3.72, 5.981, -13.713], [-0.412, 1.253, -13.644], [-1.37, 6.804, -12.882], [-6.954, 7.843, -12.85], [1.245, 4.278, -12.687], [-6.273, 5.321, -12.155], [-10.812, 7.996, -12.118], [-8.844, 9.881, -11.972], [-2.929, 2.721, -11.767], [-1.178, 4.417, -11.64], [-3.824, 5.063, -11.222], [-6.054, 9.912, -10.052], [-1.716, 6.72, -9.886], [-6.228, 6.88, -9.885], [2.034, 2.532, -9.724], [-2.046, 1.405, -9.712], [-4.004, 6.008, -8.6], [-0.008, 1.96, -8.33], [-8.061, 6.025, -8.373], [-7.953, 10.003, -8.284], [0.002, 5.99, -8.213], [-8.051, 7.995, -7.008], [-3.972, 4.043, -7.045], [-3.976, 8.026, -7.106], [0.043, -0.033, -6.985], [-0.049, 3.962, -6.975], [-10.001, 8.005, -5.671], [-1.994, 8.01, -5.761], [-5.981, 7.986, -5.756], [1.998, 3.999, -5.717], [-2.03, 4.014, -5.696], [-6.003, 10.005, -4.164], [-2.001, 6.003, -4.164], [-6.003, 6.003, -4.164], [2.001, 2.001, -4.164], [-2.001, 2.001, -4.164], [-8.004, 6.003, -2.616], [-0.0, 6.003, -2.616], [-4.002, 6.003, -2.616], [-8.004, 10.005, -2.616], [0.0, 2.001, -2.616], [-8.004, 8.004, -1.308], [-4.002, 4.002, -1.308], [-4.002, 8.004, -1.308], [0.0, 0.0, -1.308], [0.0, 4.002, -1.308], [-10.005, 8.004, -0.0], [-2.001, 8.004, -0.0], [-6.003, 8.004, -0.0], [2.001, 4.002, -0.0], [-2.001, 4.002, -0.0], [-6.003, 10.005, 1.549], [-2.001, 6.003, 1.549], [-6.003, 6.003, 1.549], [2.001, 2.001, 1.549], [-2.001, 2.001, 1.549], [-8.004, 6.003, 3.098], [-0.0, 6.003, 3.098], [-4.002, 6.003, 3.098], [-8.004, 10.005, 3.098], [0.0, 2.001, 3.098], [-8.004, 8.004, 4.406], [-4.002, 4.002, 4.406], [-4.002, 8.004, 4.406], [0.0, 0.0, 4.406], [0.0, 4.002, 4.406], [-10.048, 7.993, 5.718], [-1.984, 7.993, 5.684], [-6.006, 7.97, 5.724], [2.026, 3.956, 5.706], [-1.997, 4.054, 5.745], [-1.878, 1.975, 7.201], [-6.065, 9.991, 7.254], [-10.01, 9.974, 7.284], [-5.896, 5.942, 7.276], [-2.059, 6.092, 7.345], [-7.991, 5.765, 8.65], [0.103, 6.039, 8.665], [-8.073, 9.839, 8.894], [0.029, 2.441, 8.93], [-4.036, 6.295, 9.09], [-7.451, 7.691, 9.81], [-3.218, 3.922, 9.804], [-0.439, 4.495, 10.729], [-4.696, 8.414, 10.771], [-9.817, 9.572, 10.875], [-5.989, 4.967, 11.07], [-0.524, 1.725, 11.09], [-9.416, 6.943, 11.585], [-0.713, 7.076, 11.656], [-7.225, 9.443, 11.747], [1.872, 4.001, 11.65], [-3.243, 5.778, 11.834], [-6.87, 6.864, 12.792], [-7.892, 11.857, 12.93], [-2.551, 2.3, 12.86], [-4.265, 7.701, 13.359], [-1.192, 4.975, 13.411], [-9.565, 8.951, 13.679], [0.696, 3.056, 13.932], [-4.99, 4.167, 14.078], [-5.804, 9.828, 14.15], [-2.831, 6.308, 14.79], [-7.947, 7.813, 15.103], [-7.27, 5.106, 15.09], [-2.178, 3.668, 15.117], [-8.587, 10.457, 15.183], [-1.357, 1.069, 15.133], [-5.352, 7.029, 15.788], [-0.056, 5.657, 15.783], [-10.763, 8.433, 15.951], [-7.454, 9.315, 17.349], [-2.275, 7.855, 17.298], [-0.915, 2.616, 17.281], [-8.438, 6.219, 17.334], [-3.267, 4.808, 17.243], [2.143, 3.494, 17.306], [-5.31, 7.07, 18.888], [-0.074, 5.682, 18.836], [-10.668, 8.359, 18.971], [-7.954, 7.716, 19.605], [-2.72, 6.35, 19.567], [-1.35, 1.025, 19.573], [-7.305, 5.048, 19.618], [-2.08, 3.681, 19.552], [-8.688, 10.366, 19.62], [-5.97, 9.723, 20.306], [-4.71, 4.345, 20.239], [0.625, 3.043, 20.227], [-6.784, 6.665, 21.923], [-1.566, 5.171, 21.824], [3.811, 3.851, 21.949], [-3.739, 7.514, 21.908], [-2.524, 2.082, 21.816], [-9.176, 8.798, 21.92]]}, "structure_relaxed_in_r2scan": {"lattice_angstrom": [[4.002, 4.002, 0.0], [-12.006, 8.004, 0.0], [-3.136, 3.581, 39.204]], "species": ["Zr", "Zr", "Zr", "Rh", "Rh", "Rh", "Rh", "Rh", "Rh", "Zr", "Zr", "Zr", "P", "P", "P", "Zr", "Zr", "Zr", "P", "Zr", "P", "P", "P", "Zr", "In", "In", "In", "In", "In", "P", "P", "P", "P", "P", "Ga", "Ga", "Ga", "Ga", "Ga", "P", "P", "P", "P", "P", "In", "In", "In", "In", "In", "P", "P", "P", "P", "P", "Ga", "Ga", "Ga", "Ga", "Ga", "P", "P", "P", "P", "P", "In", "In", "In", "In", "In", "P", "P", "P", "P", "P", "Ga", "Ga", "Ga", "Ga", "Ga", "P", "P", "P", "P", "P", "In", "In", "In", "In", "In", "P", "P", "P", "P", "P", "Ga", "Ga", "Zr", "Zr", "Zr", "Ga", "Ga", "P", "P", "Ga", "P", "Zr", "Zr", "Zr", "Zr", "P", "P", "P", "Zr", "Zr", "Zr", "Rh", "Rh", "Rh", "Rh", "Rh", "Rh", "Zr", "Zr", "Zr", "Zr", "Zr", "Zr", "Zr", "Zr", "Zr", "Zr", "Zr", "Zr", "Rh", "Rh", "Rh", "Rh", "Rh", "Rh", "Zr", "Zr", "Zr", "Zr", "Zr", "Zr", "Zr", "Zr", "Zr"], "cartesian_positions_angstrom": [[-8.153, 7.446, -16.068], [-2.592, 6.327, -15.982], [2.292, 4.804, -16.022], [-4.635, 4.258, -15.174], [-0.085, 5.54, -15.102], [-5.539, 6.788, -14.742], [0.45, 2.841, -15.186], [-6.348, 9.41, -15.126], [-10.938, 8.099, -15.146], [-8.96, 10.139, -14.544], [-3.656, 8.802, -14.296], [-2.065, 3.613, -14.082], [-9.338, 6.962, -13.763], [-3.656, 6.009, -13.654], [-0.476, 1.199, -13.735], [-1.32, 6.822, -12.888], [-7.16, 8.011, -12.789], [1.153, 4.346, -12.797], [-6.005, 5.539, -12.455], [-10.853, 8.017, -12.119], [-9.029, 9.939, -11.998], [-2.906, 2.709, -11.724], [-1.19, 4.397, -11.614], [-3.729, 5.042, -11.234], [-6.05, 9.886, -10.097], [-1.713, 6.788, -9.852], [-6.162, 6.874, -9.962], [2.064, 2.543, -9.668], [-2.058, 1.382, -9.668], [-3.997, 5.983, -8.595], [-0.005, 1.98, -8.317], [-8.035, 6.012, -8.444], [-7.916, 9.992, -8.268], [-0.005, 5.996, -8.178], [-8.018, 7.969, -7.034], [-3.982, 4.046, -7.027], [-3.964, 8.02, -7.128], [0.067, -0.029, -6.987], [-0.053, 3.971, -6.96], [-9.973, 8.003, -5.679], [-2.004, 8.009, -5.747], [-5.965, 7.985, -5.764], [2.01, 3.999, -5.717], [-2.031, 4.014, -5.681], [-6.003, 10.005, -4.164], [-2.001, 6.003, -4.164], [-6.003, 6.003, -4.164], [2.001, 2.001, -4.164], [-2.001, 2.001, -4.164], [-8.004, 6.003, -2.616], [0.0, 6.003, -2.616], [-4.002, 6.003, -2.616], [-8.004, 10.005, -2.616], [0.0, 2.001, -2.616], [-8.004, 8.004, -1.308], [-4.002, 4.002, -1.308], [-4.002, 8.004, -1.308], [0.0, 0.0, -1.308], [0.0, 4.002, -1.308], [-10.005, 8.004, 0.0], [-2.001, 8.004, 0.0], [-6.003, 8.004, 0.0], [2.001, 4.002, 0.0], [-2.001, 4.002, 0.0], [-6.003, 10.005, 1.549], [-2.001, 6.003, 1.549], [-6.003, 6.003, 1.549], [2.001, 2.001, 1.549], [-2.001, 2.001, 1.549], [-8.004, 6.003, 3.098], [0.0, 6.003, 3.098], [-4.002, 6.003, 3.098], [-8.004, 10.005, 3.098], [0.0, 2.001, 3.098], [-8.004, 8.004, 4.406], [-4.002, 4.002, 4.406], [-4.002, 8.004, 4.406], [0.0, 0.0, 4.406], [0.0, 4.002, 4.406], [-10.047, 8.001, 5.734], [-1.988, 7.988, 5.676], [-6.011, 7.966, 5.718], [2.033, 3.936, 5.701], [-2.002, 4.061, 5.744], [-1.893, 1.961, 7.172], [-6.089, 9.979, 7.254], [-10.005, 9.973, 7.338], [-5.879, 5.937, 7.262], [-2.087, 6.098, 7.359], [-7.99, 5.686, 8.593], [0.102, 6.081, 8.637], [-8.047, 9.723, 8.951], [-0.015, 2.508, 8.865], [-4.084, 6.297, 9.097], [-7.392, 7.546, 9.848], [-3.153, 3.908, 9.834], [-0.416, 4.528, 10.701], [-4.672, 8.475, 10.767], [-9.77, 9.586, 10.959], [-6.004, 4.892, 11.224], [-0.499, 1.735, 11.008], [-9.422, 6.988, 11.633], [-0.636, 7.057, 11.652], [-7.173, 9.478, 11.691], [1.893, 4.065, 11.605], [-3.17, 5.958, 11.727], [-6.9, 6.948, 12.774], [-7.926, 11.866, 12.946], [-2.465, 2.359, 12.873], [-4.307, 7.67, 13.386], [-1.257, 4.981, 13.424], [-9.562, 9.114, 13.677], [0.687, 3.146, 13.949], [-4.972, 4.252, 14.019], [-5.83, 9.816, 14.187], [-2.846, 6.318, 14.686], [-8.03, 7.826, 15.106], [-7.285, 5.104, 15.053], [-2.209, 3.694, 15.169], [-8.535, 10.5, 15.263], [-1.348, 1.113, 15.148], [-5.412, 7.042, 15.807], [-0.038, 5.72, 15.76], [-10.762, 8.493, 15.928], [-7.479, 9.29, 17.397], [-2.324, 7.794, 17.225], [-0.857, 2.66, 17.333], [-8.467, 6.18, 17.327], [-3.338, 4.834, 17.207], [2.132, 3.542, 17.371], [-5.321, 7.084, 18.787], [-0.086, 5.639, 18.748], [-10.661, 8.386, 18.952], [-7.973, 7.711, 19.663], [-2.743, 6.346, 19.597], [-1.294, 1.022, 19.595], [-7.278, 5.053, 19.458], [-2.135, 3.668, 19.486], [-8.608, 10.376, 19.617], [-5.921, 9.71, 20.332], [-4.743, 4.333, 20.164], [0.674, 3.062, 20.259], [-6.782, 6.698, 21.814], [-1.525, 5.175, 21.725], [3.855, 3.896, 21.923], [-3.767, 7.57, 21.784], [-2.549, 2.106, 21.75], [-9.187, 8.88, 21.953]]}}, {"contact_face": "(110)", "contact_strains_percent": [2.8, 0.0], "area_angstrom2": 80.1, "formula": "Ga20In20P45Rh19Zr43", "electron_barrier_eV": 0.77, "hole_barrier_eV": 0.97, "interface_energy_J_per_m2": -0.85, "k_mesh": [6, 2, 1], "largest_force_eV_per_angstrom": 0.077, "relaxation_settled": true, "thickest_mixed_layer_angstrom": 3.8, "contact_atoms": 62, "contact_atoms_over_3.6_angstrom_from_the_semiconductors": 29, "structure_from_the_learned_potential": {"lattice_angstrom": [[4.002, 4.002, 0.0], [-12.006, 8.004, 0.0], [-3.888, 1.083, 39.169]], "species": ["Zr", "Zr", "Zr", "Rh", "Rh", "Rh", "Rh", "Rh", "Rh", "Zr", "Zr", "Zr", "P", "P", "Zr", "Zr", "Zr", "Zr", "Rh", "P", "P", "Zr", "P", "Zr", "In", "In", "In", "In", "In", "P", "P", "P", "P", "P", "Ga", "Ga", "Ga", "Ga", "Ga", "P", "P", "P", "P", "P", "In", "In", "In", "In", "In", "P", "P", "P", "P", "P", "Ga", "Ga", "Ga", "Ga", "Ga", "P", "P", "P", "P", "P", "In", "In", "In", "In", "In", "P", "P", "P", "P", "P", "Ga", "Ga", "Ga", "Ga", "Ga", "P", "P", "P", "P", "P", "In", "In", "In", "In", "In", "P", "P", "P", "P", "Zr", "P", "Ga", "Ga", "Ga", "Ga", "Zr", "Zr", "P", "P", "Zr", "P", "Zr", "Zr", "Zr", "Ga", "P", "P", "Zr", "Zr", "Zr", "Rh", "Rh", "Rh", "Rh", "Rh", "Rh", "Zr", "Zr", "Zr", "Zr", "Zr", "Zr", "Zr", "Zr", "Zr", "Zr", "Zr", "Zr", "Rh", "Rh", "Rh", "Rh", "Rh", "Rh", "Zr", "Zr", "Zr", "Zr", "Zr", "Zr", "Zr", "Zr", "Zr"], "cartesian_positions_angstrom": [[-2.088, 1.948, -15.896], [-3.328, 7.163, -15.816], [-8.553, 8.554, -15.588], [2.861, 3.211, -15.215], [-6.038, 7.929, -14.985], [-2.726, 4.473, -15.07], [-0.736, 6.484, -15.036], [0.824, 1.198, -14.86], [-8.027, 5.889, -14.634], [-5.373, 5.166, -14.099], [0.006, 3.809, -14.146], [-6.29, 10.787, -13.538], [-1.278, 0.939, -13.606], [-4.341, 7.72, -13.384], [-9.287, 10.138, -12.876], [-2.328, 6.092, -12.801], [-3.014, 2.844, -12.807], [-7.069, 7.779, -12.463], [1.412, 4.159, -11.681], [-4.985, 4.215, -11.657], [-0.949, 4.092, -11.603], [0.034, 1.449, -11.466], [-9.531, 8.135, -11.312], [-3.578, 8.85, -11.255], [-6.3, 9.86, -10.248], [-5.639, 6.597, -9.994], [-2.083, 6.15, -9.843], [-2.282, 2.047, -9.767], [2.223, 2.605, -9.706], [-7.99, 5.86, -8.636], [-0.001, 1.967, -8.444], [-7.873, 10.023, -8.26], [-4.001, 6.001, -8.177], [-0.152, 6.079, -8.184], [-7.974, 7.886, -7.167], [-4.067, 4.035, -6.882], [-4.017, 8.06, -7.033], [0.075, 0.038, -6.992], [-0.015, 3.978, -7.051], [-9.928, 8.001, -5.744], [-2.07, 8.023, -5.662], [-6.028, 7.998, -5.75], [2.013, 3.999, -5.75], [-1.992, 3.99, -5.705], [-6.003, 10.005, -4.164], [-2.001, 6.003, -4.164], [-6.003, 6.003, -4.164], [2.001, 2.001, -4.164], [-2.001, 2.001, -4.164], [-8.004, 6.003, -2.616], [-0.0, 6.003, -2.616], [-4.002, 6.003, -2.616], [-8.004, 10.005, -2.616], [0.0, 2.001, -2.616], [-8.004, 8.004, -1.308], [-4.002, 4.002, -1.308], [-4.002, 8.004, -1.308], [0.0, 0.0, -1.308], [0.0, 4.002, -1.308], [-10.005, 8.004, -0.0], [-2.001, 8.004, -0.0], [-6.003, 8.004, -0.0], [2.001, 4.002, -0.0], [-2.001, 4.002, -0.0], [-6.003, 10.005, 1.549], [-2.001, 6.003, 1.549], [-6.003, 6.003, 1.549], [2.001, 2.001, 1.549], [-2.001, 2.001, 1.549], [-8.004, 6.003, 3.098], [-0.0, 6.003, 3.098], [-4.002, 6.003, 3.098], [-8.004, 10.005, 3.098], [0.0, 2.001, 3.098], [-8.004, 8.004, 4.406], [-4.002, 4.002, 4.406], [-4.002, 8.004, 4.406], [0.0, 0.0, 4.406], [0.0, 4.002, 4.406], [-9.991, 7.96, 5.708], [-2.004, 7.974, 5.687], [-5.979, 7.947, 5.743], [2.008, 4.105, 5.751], [-2.035, 3.961, 5.728], [-9.977, 10.016, 7.116], [-2.823, 2.083, 7.269], [-1.651, 5.973, 7.234], [-5.942, 9.96, 7.244], [-5.803, 5.904, 7.282], [0.132, 2.244, 8.781], [-7.953, 9.987, 8.812], [-7.894, 5.948, 8.788], [-3.709, 5.963, 8.882], [2.587, 4.082, 9.818], [-2.746, 2.348, 9.929], [-3.954, 7.958, 10.06], [-8.247, 7.876, 10.159], [-10.425, 9.214, 10.371], [-2.585, 4.764, 10.666], [-6.743, 10.503, 11.216], [-0.51, 3.0, 11.236], [-6.145, 7.933, 11.538], [-2.262, 7.834, 11.793], [-0.259, 6.161, 11.91], [-0.278, 0.506, 12.024], [-4.849, 5.971, 12.718], [-9.654, 10.35, 12.878], [-4.119, 9.368, 12.837], [-2.813, 4.183, 13.238], [0.575, 4.17, 13.492], [-9.664, 7.341, 13.5], [-7.137, 8.42, 14.074], [-0.668, 1.687, 14.317], [-2.07, 7.048, 14.363], [-3.27, 2.267, 14.906], [-4.546, 7.718, 15.062], [-6.473, 5.736, 15.064], [-7.838, 10.965, 15.09], [-1.194, 4.33, 15.128], [-9.921, 8.996, 15.187], [-3.913, 4.921, 15.835], [-9.08, 6.313, 15.888], [1.517, 3.608, 15.941], [-1.682, 2.793, 17.329], [-8.267, 9.484, 17.303], [-2.96, 8.108, 17.388], [-0.762, 5.888, 17.302], [-11.434, 8.588, 17.374], [-6.078, 7.234, 17.343], [1.517, 3.678, 19.003], [-9.238, 6.371, 18.947], [-3.877, 4.984, 18.897], [-1.15, 4.307, 19.617], [-7.883, 11.049, 19.683], [-6.56, 5.675, 19.617], [-3.141, 2.314, 19.624], [-9.88, 9.047, 19.688], [-4.565, 7.678, 19.617], [-1.859, 6.97, 20.278], [-0.484, 1.679, 20.445], [-7.245, 8.375, 20.34], [0.436, 4.862, 21.891], [-10.358, 7.437, 22.014], [-5.012, 6.068, 21.868], [-2.762, 3.919, 21.91], [-9.381, 10.575, 22.044], [-4.182, 9.228, 21.89]]}, "structure_relaxed_in_r2scan": {"lattice_angstrom": [[4.002, 4.002, 0.0], [-12.006, 8.004, 0.0], [-3.867, 1.0, 39.115]], "species": ["Zr", "Zr", "Zr", "Rh", "Rh", "Rh", "Rh", "Rh", "Rh", "Zr", "Zr", "Zr", "P", "P", "Zr", "Zr", "Zr", "Zr", "Rh", "P", "P", "Zr", "P", "Zr", "In", "In", "In", "In", "In", "P", "P", "P", "P", "P", "Ga", "Ga", "Ga", "Ga", "Ga", "P", "P", "P", "P", "P", "In", "In", "In", "In", "In", "P", "P", "P", "P", "P", "Ga", "Ga", "Ga", "Ga", "Ga", "P", "P", "P", "P", "P", "In", "In", "In", "In", "In", "P", "P", "P", "P", "P", "Ga", "Ga", "Ga", "Ga", "Ga", "P", "P", "P", "P", "P", "In", "In", "In", "In", "In", "P", "P", "P", "P", "Zr", "P", "Ga", "Ga", "Ga", "Ga", "Zr", "Zr", "P", "P", "Zr", "P", "Zr", "Zr", "Zr", "Ga", "P", "P", "Zr", "Zr", "Zr", "Rh", "Rh", "Rh", "Rh", "Rh", "Rh", "Zr", "Zr", "Zr", "Zr", "Zr", "Zr", "Zr", "Zr", "Zr", "Zr", "Zr", "Zr", "Rh", "Rh", "Rh", "Rh", "Rh", "Rh", "Zr", "Zr", "Zr", "Zr", "Zr", "Zr", "Zr", "Zr", "Zr"], "cartesian_positions_angstrom": [[-2.116, 2.002, -15.917], [-3.317, 7.199, -15.852], [-8.55, 8.57, -15.564], [2.794, 3.231, -15.194], [-6.04, 7.912, -14.948], [-2.7, 4.487, -15.076], [-0.738, 6.546, -15.029], [0.752, 1.234, -14.874], [-7.994, 5.869, -14.652], [-5.341, 5.22, -14.137], [-0.008, 3.865, -14.168], [-6.288, 10.772, -13.575], [-1.301, 0.982, -13.633], [-4.31, 7.803, -13.404], [-9.269, 10.14, -12.872], [-2.322, 6.138, -12.832], [-3.019, 2.881, -12.822], [-7.094, 7.768, -12.508], [1.441, 4.135, -11.676], [-4.992, 4.244, -11.681], [-0.948, 4.158, -11.605], [0.011, 1.574, -11.523], [-9.614, 8.147, -11.33], [-3.584, 8.877, -11.264], [-6.38, 9.857, -10.356], [-5.625, 6.605, -9.997], [-2.084, 6.178, -9.858], [-2.252, 1.975, -9.745], [2.19, 2.53, -9.686], [-7.985, 5.864, -8.622], [-0.01, 1.971, -8.39], [-7.856, 10.006, -8.276], [-3.997, 5.983, -8.188], [-0.15, 6.067, -8.192], [-7.978, 7.876, -7.166], [-4.06, 4.027, -6.892], [-4.008, 8.052, -7.044], [0.08, 0.01, -6.993], [-0.021, 3.977, -7.025], [-9.926, 7.998, -5.736], [-2.062, 8.017, -5.664], [-6.025, 7.992, -5.749], [2.019, 3.997, -5.737], [-2.001, 3.994, -5.693], [-6.003, 10.005, -4.164], [-2.001, 6.003, -4.164], [-6.003, 6.003, -4.164], [2.001, 2.001, -4.164], [-2.001, 2.001, -4.164], [-8.004, 6.003, -2.616], [0.0, 6.003, -2.616], [-4.002, 6.003, -2.616], [-8.004, 10.005, -2.616], [0.0, 2.001, -2.616], [-8.004, 8.004, -1.308], [-4.002, 4.002, -1.308], [-4.002, 8.004, -1.308], [0.0, 0.0, -1.308], [0.0, 4.002, -1.308], [-10.005, 8.004, 0.0], [-2.001, 8.004, 0.0], [-6.003, 8.004, 0.0], [2.001, 4.002, 0.0], [-2.001, 4.002, 0.0], [-6.003, 10.005, 1.549], [-2.001, 6.003, 1.549], [-6.003, 6.003, 1.549], [2.001, 2.001, 1.549], [-2.001, 2.001, 1.549], [-8.004, 6.003, 3.098], [0.0, 6.003, 3.098], [-4.002, 6.003, 3.098], [-8.004, 10.005, 3.098], [0.0, 2.001, 3.098], [-8.004, 8.004, 4.406], [-4.002, 4.002, 4.406], [-4.002, 8.004, 4.406], [0.0, 0.0, 4.406], [0.0, 4.002, 4.406], [-9.99, 7.955, 5.709], [-2.006, 7.985, 5.677], [-5.982, 7.934, 5.734], [2.01, 4.088, 5.756], [-2.04, 3.966, 5.725], [-9.909, 9.999, 7.138], [-2.857, 2.077, 7.243], [-1.666, 5.987, 7.229], [-5.92, 9.942, 7.245], [-5.79, 5.9, 7.297], [0.312, 2.225, 8.9], [-7.908, 10.0, 8.837], [-7.885, 5.94, 8.774], [-3.711, 6.019, 8.868], [2.614, 4.157, 9.76], [-2.648, 2.453, 9.849], [-3.998, 7.98, 10.084], [-8.251, 7.823, 10.141], [-10.298, 9.255, 10.541], [-2.571, 4.82, 10.613], [-6.836, 10.488, 11.272], [-0.457, 3.129, 11.243], [-6.222, 7.906, 11.585], [-2.257, 7.803, 11.786], [-0.176, 6.236, 11.83], [-0.304, 0.608, 11.972], [-4.907, 5.915, 12.787], [-9.667, 10.596, 12.98], [-4.151, 9.303, 12.796], [-2.768, 4.196, 13.261], [0.508, 4.335, 13.57], [-9.806, 7.195, 13.561], [-7.173, 8.418, 14.14], [-0.735, 1.743, 14.26], [-2.007, 7.022, 14.354], [-3.275, 2.33, 14.991], [-4.568, 7.727, 15.0], [-6.46, 5.702, 14.996], [-7.767, 10.96, 15.066], [-1.194, 4.378, 15.188], [-9.854, 8.999, 15.084], [-3.928, 4.984, 15.897], [-9.068, 6.278, 15.924], [1.512, 3.647, 16.02], [-1.7, 2.847, 17.357], [-8.303, 9.492, 17.329], [-2.962, 8.118, 17.348], [-0.77, 5.934, 17.368], [-11.435, 8.575, 17.281], [-6.066, 7.222, 17.303], [1.522, 3.627, 19.013], [-9.243, 6.336, 18.91], [-3.886, 5.016, 18.888], [-1.101, 4.274, 19.648], [-7.904, 11.028, 19.633], [-6.588, 5.687, 19.574], [-3.086, 2.267, 19.65], [-9.906, 9.006, 19.624], [-4.572, 7.682, 19.565], [-1.869, 6.994, 20.245], [-0.48, 1.64, 20.429], [-7.255, 8.346, 20.314], [0.401, 4.83, 21.872], [-10.367, 7.418, 21.911], [-5.045, 6.081, 21.798], [-2.797, 3.907, 21.82], [-9.361, 10.504, 22.013], [-4.168, 9.193, 21.84]]}}], "notes_on_the_results": {"notes": ["in cells 1 and 2 the two interfaces together are rich in the semiconductor's anions, as the search could choose among a face's endings and add atoms; a real contact with fewer to draw on could have another barrier", "in all of its cells the two crystals have mixed, so the interface isn't abrupt: the barrier there is that of the mixed layer found, and not of the contact's own crystal and face, and the interface energy includes the heat of that reaction, as far as this thin cell and short search let it go", "the search could add or remove atoms at the chemical potentials given, as if from a reservoir, and the interface energy includes what that gained; had the two crystals been their only source, with pure elements left over or the alloy's proportions shifted, the same cells would give −0.51 J/m², or less if those elements reacted in turn", "along (001) this ordered alloy is a stack of pure planes, and the search tried only three of each face's four endings, so which parent compound's layer meets the contact, and a surplus of up to a plane, may come from that limit or from only a slight preference"]}, "run_times": ["structure search with the learned potential PET-MAD, 3 runs (140 to 148 atoms): 632 to 732 s each on 16 vCPUs (AMD EPYC).", "r²SCAN relaxation of a contact's cell in our DFT code, 2 runs (147 to 148 atoms): 118 to 237 s each on 16 vCPUs (AMD EPYC).", "r²SCAN single point of a contact's cell in our DFT code, 2 runs (147 to 148 atoms): 82 to 127 s each on 32 vCPUs (AMD EPYC).", "r²SCAN single point of the bulk semiconductor in our DFT code (4 atoms): 4 s on 16 vCPUs (AMD EPYC).", "r²SCAN single points of the bulk references in our DFT code, 6 runs (1 to 6 atoms): 4 to 11 s each on 8 vCPUs (AMD EPYC, Intel Xeon).", "r²SCAN single points of the bulk references in our DFT code (2 atoms): 6 s on 16 vCPUs (AMD EPYC)."]}